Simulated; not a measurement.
{"film": "amorphous Y₂Si₂O₇", "gas": "Kr", "method": "Plane-wave PAW DFT in VASP 6.6.1, at Γ, in fixed periodic cells with one neutral molecule or atom of the gas. The learned potential PET-MAD-S 1.6, with D3, proposed the sites and paths, and chose the optimiser's steps. Any structure here was then relaxed on r²SCAN+rVV10's own forces, with a cutoff of 400 eV and VASP's standard PAW datasets for most non-metals. Those settings also gave the vibrations, and leave multiple bonds such as N₂'s about 1% too long. Energies are single points at those structures, with more accurate datasets and a cutoff of 600 eV, in r²SCAN+rVV10, rev-vdW-DF2, PBE0-D3(BJ) and r²SCAN. The last lacks long-range dispersion, and any of them may prefer another site or path than the first's. Spin is assumed to be absent. Energies have no zero-point or thermal term, unless they say so.", "cells": "The film is modelled by 5 periodic cells, with no surface, which were chosen from 8 for a low energy and a wide gap. They were quenched from the melt, with springs to keep hot anions from pairing: 5 by the learned potential NEP89, under 1 GPa, at a median of about 9 K/ps. The learned potential PET-MAD-S 1.6 then annealed each briefly and kept whichever of 210 or more local disturbances lowered it, and r²SCAN+rVV10 relaxed it to zero stress. This case tried 5 of them, with their atoms relaxed again in VASP.", "check_against_measurements": "This case has no verdict of its own. r²SCAN+rVV10's medians, with zero-point energy, were compared with measurements by marks that were set beforehand. Plain, melt-quenched amorphous SiO₂ passes, against silica glass. For He, Ne, H₂, O₂, Ar and N₂ the barriers to diffusion are off by 0.11 eV (14%) on average, and the permeabilities, at 200 to 1,000 °C, by a factor of 5. With Kr too, the permeabilities' activation energies are off by 0.16 eV (19%). Ar's barriers are too high, and O₂'s and N₂'s too low. SiO₂ of ordinary density that was built by bond switching is too open: its permeabilities are about 30 times too high, and their activation energies just miss their mark of 25%. A looser set of four barriers to diffusion, whose real films may differ from these cells, is off by 44%, and misses its mark of 35%. He's in amorphous ZrSiO₄ is within 1%, and water's is too low by under 10% in SiO₂ and by about a quarter in porous SiCOH, but H₂'s in hydrogenated carbon is six times too high. Against membranes that probably have pores or defects, with no mark, the activation energies of He and H₂ in SiC:H are six to eight times too high, and in the most methylated SiCOH, He's is about 20% too high and CO₂'s a third of the measured one. So a deposited film may pass a gas far more easily than these cells do.", "known_errors": "These are of the barrier to permeation in r²SCAN+rVV10, with percentages of the values' mean size. A case's cells scatter by 0.42 eV (37%) on average, as a standard deviation, so a median of five is itself rough. In cells of 22 films, nearly all of light elements, eight k-points or single points in a second code (our DFT code) each moved it by under 0.01 eV (under 1%) on average. Relaxing at the final settings moved it by 0.02 eV (1%), mostly through one cell that fell by a fifth. In the learned potential, eight copies of the cell with one molecule lowered it by 0.04 eV (3%) on average, and by up to 0.12 eV, in the 20 that converged. A harder search from another seed gave the same value, to 0.03 eV, in 24 of 28 cells, a lower one in two, a higher one in one, and no path in one. ", "film_alone": {"atoms_in_a_cell": {"O": 70, "Si": 20, "Y": 20}, "density_g_per_cm3": 4.0, "median_gap_at_Γ_eV": {"r²SCAN+rVV10": 4.72, "rev-vdW-DF2": 4.17, "PBE0-D3(BJ)": 6.71, "r²SCAN": 4.83}}, "definitions": "A cell's path is the lowest that was found on which the gas can go on without end, in any one direction, through the periodic film. A window is a narrow place between two voids, and a top is a maximum of the energy along a path. The barrier to permeation is the highest top's energy minus the free gas's, and is negative where the whole path lies below that. The barrier to diffusion is that top's energy minus the cell's lowest site's, for a gas that has come to equilibrium among the sites. The gas has to stay whole, with no new covalent bond, though it may bind to a metal's ion, and H₂O, NH₃, HF and H₂ to any cation. Nothing here includes pinholes, cracks, grain boundaries, pores wider than a cell or transport after a reaction, any of which can carry far more in a real film. The potential searched the windows, dropping any hop in which the gas reacts, and it alone shows that a path joins up. DFT converged those of its tops that could be the highest, and their rivals, and then relaxed to both sides of the highest. A ring is a loop of the film's bonds at that top. The gas is followed in straight lines from the top to the minima on both sides, and may cross the smallest ring well before or after the top, which counts only if that ring is still whole. A larger ring is also named if one was found around the gas at the top. A top's lowest vibration is taken for the one along the path, and is left out. The gas's vibrations are harmonic, with the film held. One whose force constant is negative or under 0.05 eV/Å² is listed as soft, and is raised to that wherever it's used. The film's strain energy is that of its atoms as they stand, with the gas taken away, minus the relaxed film's. Two of the film's atoms count as bonded up to 0.33 Å beyond their covalent radii's sum, but not a metal to a metal, Si or Ge, nor two cations that only share an edge. A bond is listed as broken or made only if their distance also changes by more than 0.5 Å.", "cells_with_a_value": 5, "doubts": ["Some of these results are doubtful; see the notes after them."], "median_barrier_to_permeation_eV": {"r²SCAN+rVV10": 4.51, "rev-vdW-DF2": 4.52, "PBE0-D3(BJ)": 4.48, "r²SCAN": 4.89}, "methods_with_dispersion_agree_on_that": {"on_the_sign": true, "spread_eV": 0.04, "as_a_percent_of_r²SCAN+rVV10's": 1}, "median_barrier_to_diffusion_eV": {"r²SCAN+rVV10": 3.58, "rev-vdW-DF2": 3.51, "PBE0-D3(BJ)": 3.32, "r²SCAN": 3.54}, "r²SCAN+rVV10's_medians_with_the_gas's_zero-point_energy_eV": {"permeation": 4.53, "diffusion": 3.58}, "rough_permeability": {"about": "By transition-state theory at each cell's highest top alone: (kT/h) × (q_top/q_gas) × exp(−E/kT) × L²/(3V) ÷ RT. E is the barrier to permeation with no zero-point energy, L the path's repeat and V the cell's volume. q_top is the partition function of the gas's vibrations there, less the lowest, and q_gas the free ideal gas's in a unit volume, both from the bottoms of their wells. Every method takes r²SCAN+rVV10's vibrations. For a dilute gas, the flux through a film is this times the difference in pressure, divided by the thickness. It leaves out other paths and tops, tunnelling, the film's own motion and any change in the film on heating. It's therefore uncertain by a power of ten at best, and by many where the barrier is high, the film is cold or the cells differ.", "median_log10_of_mol_per_m_s_Pa": {"25 °C": {"r²SCAN+rVV10": -91.0, "rev-vdW-DF2": -91.2, "PBE0-D3(BJ)": -90.6, "r²SCAN": -97.4}, "200 °C": {"r²SCAN+rVV10": -62.7, "rev-vdW-DF2": -62.8, "PBE0-D3(BJ)": -62.4, "r²SCAN": -66.7}, "400 °C": {"r²SCAN+rVV10": -48.4, "rev-vdW-DF2": -48.4, "PBE0-D3(BJ)": -48.2, "r²SCAN": -51.2}, "900 °C": {"r²SCAN+rVV10": -33.8, "rev-vdW-DF2": -33.9, "PBE0-D3(BJ)": -33.7, "r²SCAN": -35.5}}, "r²SCAN+rVV10's_in_each_cell": {"25 °C": [-91.0, -95.5, -93.3, -81.7, -79.0], "200 °C": [-62.7, -65.6, -64.2, -56.8, -55.2], "400 °C": [-48.4, -50.4, -49.4, -44.2, -43.1], "900 °C": [-33.8, -35.0, -34.5, -31.4, -30.9]}}, "by_cell": {"cell 1": {"search": "The potential tried 71 windows and relaxed 84 hops among 54 sites, in 52,870 force calls. The path repeats after 11.2 Å. DFT was run at 5 of its 8 tops, and at 5 of rival paths.", "highest_top": {"energy_above_the_free_gas_eV": {"r²SCAN+rVV10": 4.51, "rev-vdW-DF2": 4.52, "PBE0-D3(BJ)": 4.48, "r²SCAN": 4.89}, "r²SCAN+rVV10": {"zero-point_energy_above_the_free_gas's_eV": 0.02, "gas's_wavenumbers_per_cm": [120, 210], "nearest_contacts_Å": "Kr···O 2.57, Kr···O 2.82, Kr···O 2.83, Kr···O 2.89, Kr···Y 2.97, Kr···Y 2.99", "gas's_Bader_charge": 0.01, "from_its_centre_to_the_untouched_film's_nearest_atom_Å": 0.24, "film's_largest_move_Å": "O 2.60", "film's_strain_energy_eV": 3.55, "part_of_that_which_stays_once_the_film_is_relaxed_without_the_gas_eV": 2.12, "film's_bonds_changed": {"broken": {"Si–O": 1, "Y–O": 3}, "made": {"Y–O": 5, "Si–O": 2}}, "film's_atoms_within_4_Å_of_that_centre": "O -1.96 1.01 -1.31; O -0.37 -2.23 1.68; O 2.64 1.00 -0.12; O 2.03 -0.60 1.97; Y 1.53 -2.49 0.48; Y -0.15 -0.39 2.96; Si -0.87 1.91 -2.17; O 0.53 1.36 -2.78; O 2.16 -0.93 -2.14; Si -2.74 -0.40 -1.60; O -2.00 -1.79 -1.80; O -0.52 1.74 2.74; Si 2.83 0.74 1.52; Si 3.22 -0.21 -1.13; O -0.48 3.29 -1.44; O -2.52 -0.37 2.70; O -3.68 -0.73 -0.35; O 2.39 2.08 2.28; O 3.64 -1.46 -0.19"}}, "barrier_to_diffusion_eV": {"r²SCAN+rVV10": 3.94, "rev-vdW-DF2": 3.82, "PBE0-D3(BJ)": 3.88, "r²SCAN": 3.94}, "the_step_across_that_top_in_r²SCAN+rVV10": {"gas's_move_Å": 2.0, "film's_largest_move_Å": 1.1, "smallest_ring_found_that_the_gas_passes_through": "Y₄Si₃O₇", "top_above_the_minima_on_its_two_sides,_at_the_relaxations'_settings_eV": [0.25, 0.02]}}, "cell 2": {"search": "The potential tried 70 windows and relaxed 141 hops among 66 sites, in 63,015 force calls. The path repeats after 10.8 Å. DFT was run at 1 of its 5 tops, and at 12 of rival paths.", "highest_top": {"energy_above_the_free_gas_eV": {"r²SCAN+rVV10": 4.77, "rev-vdW-DF2": 4.74, "PBE0-D3(BJ)": 4.55, "r²SCAN": 5.12}, "r²SCAN+rVV10": {"it_is": "a converged saddle", "zero-point_energy_above_the_free_gas's_eV": 0.02, "gas's_wavenumbers_per_cm": [140, 190], "nearest_contacts_Å": "Kr···O 2.71, Kr···O 2.72, Kr···Y 2.76, Kr···O 2.83, Kr···O 2.83, Kr···Y 2.95", "gas's_Bader_charge": 0.02, "from_its_centre_to_the_untouched_film's_nearest_atom_Å": 1.39, "film's_largest_move_Å": "Y 1.40", "film's_strain_energy_eV": 3.85, "film's_bonds_changed": {"broken": {"Y–O": 9}, "made": {"Y–O": 10, "Si–O": 1}}, "film's_atoms_within_4_Å_of_that_centre": "O 0.58 1.17 -2.38; O -2.03 0.81 1.61; Y 0.12 -2.55 1.06; O 2.55 -0.25 -1.18; O 1.07 -0.58 2.56; Y -1.37 1.88 -1.82; Si 2.07 1.28 -1.86; Si -3.21 0.27 0.62; O -1.44 -1.81 2.33; O -1.37 -2.99 -0.49; O -3.13 0.71 -0.94; O 1.40 -2.89 -1.00; O 2.50 2.29 -0.69; Y -0.97 0.06 3.44; O 2.50 1.75 2.06; O -3.40 -1.37 0.43; Si 1.93 0.68 3.10; O -1.75 3.38 -0.26; O 3.65 -0.80 1.22; Si -2.94 -2.57 -0.63; Si 3.93 -0.66 -0.34"}}, "barrier_to_diffusion_eV": {"r²SCAN+rVV10": 3.91, "rev-vdW-DF2": 3.83, "PBE0-D3(BJ)": 3.67, "r²SCAN": 3.87}, "the_step_across_that_top_in_r²SCAN+rVV10": {"gas's_move_Å": 4.7, "film's_largest_move_Å": 0.7, "smallest_ring_found_that_the_gas_passes_through": "Y₄Si₂O₆", "top_above_the_minima_on_its_two_sides,_at_the_relaxations'_settings_eV": [3.21, 2.72]}}, "cell 3": {"search": "The potential tried 73 windows and relaxed 118 hops among 58 sites, in 73,107 force calls. The path repeats after 11.2 Å. DFT was run at 2 of its 5 tops, and at 6 of rival paths.", "highest_top": {"energy_above_the_free_gas_eV": {"r²SCAN+rVV10": 4.64, "rev-vdW-DF2": 4.58, "PBE0-D3(BJ)": 4.52, "r²SCAN": 5.0}, "r²SCAN+rVV10": {"it_is": "a converged saddle", "zero-point_energy_above_the_free_gas's_eV": 0.02, "gas's_wavenumbers_per_cm": [140, 220], "nearest_contacts_Å": "Kr···O 2.53, Kr···O 2.65, Kr···O 2.79, Kr···Y 2.79, Kr···O 2.82, Kr···O 2.89", "gas's_Bader_charge": 0.02, "from_its_centre_to_the_untouched_film's_nearest_atom_Å": 1.51, "film's_largest_move_Å": "O 2.02", "film's_strain_energy_eV": 3.22, "film's_bonds_changed": {"broken": {"Y–O": 10}, "made": {"Y–O": 10}}, "film's_atoms_within_4_Å_of_that_centre": "O -0.38 2.24 1.11; O -0.38 -2.07 -1.61; O 2.08 -1.85 -0.11; Y -1.68 -2.18 0.49; O 1.95 1.03 1.75; O -2.76 -0.48 -0.72; Y 1.65 -1.07 -2.22; O 2.30 1.17 -1.51; Si 1.16 2.44 1.52; O 0.34 0.47 -3.19; O -1.97 1.99 -1.80; Si -3.07 1.08 -0.92; O -2.74 -0.78 1.90; Y -2.16 1.57 2.16; O -0.61 -2.60 2.47; Y 0.86 2.56 -2.52; Y 3.69 -0.36 0.85; O -3.36 2.04 0.36"}}, "barrier_to_diffusion_eV": {"r²SCAN+rVV10": 3.58, "rev-vdW-DF2": 3.51, "PBE0-D3(BJ)": 3.32, "r²SCAN": 3.54}, "the_step_across_that_top_in_r²SCAN+rVV10": {"gas's_move_Å": 1.8, "film's_largest_move_Å": 1.8, "smallest_ring_found_that_the_gas_passes_through": "Y₄SiO₅", "top_above_the_minima_on_its_two_sides,_at_the_relaxations'_settings_eV": [1.15, 0.6]}}, "cell 4": {"search": "The potential tried 74 windows and relaxed 112 hops among 61 sites, in 61,847 force calls. The path repeats after 11.2 Å. DFT was run at 3 of its 8 tops, and at 13 of rival paths.", "highest_top": {"energy_above_the_free_gas_eV": {"r²SCAN+rVV10": 3.96, "rev-vdW-DF2": 4.04, "PBE0-D3(BJ)": 3.97, "r²SCAN": 4.33}, "r²SCAN+rVV10": {"it_is": "a converged saddle", "zero-point_energy_above_the_free_gas's_eV": 0.02, "gas's_wavenumbers_per_cm": [100, 200], "nearest_contacts_Å": "Kr···O 2.57, Kr···O 2.63, Kr···O 2.83, Kr···Y 2.98, Kr···O 2.99, Kr···O 3.01", "gas's_Bader_charge": 0.02, "from_its_centre_to_the_untouched_film's_nearest_atom_Å": 1.41, "film's_largest_move_Å": "O 1.67", "film's_strain_energy_eV": 3.04, "part_of_that_which_stays_once_the_film_is_relaxed_without_the_gas_eV": 0.54, "film's_bonds_changed": {"broken": {"Y–O": 16}, "made": {"Y–O": 15}}, "film's_atoms_within_4_Å_of_that_centre": "O 2.52 0.27 0.44; O -2.56 -0.58 -0.19; O -0.17 1.25 -2.54; Y 1.57 0.58 2.46; O -0.05 -2.59 -1.50; O -1.60 -0.34 2.53; Si -2.77 -0.32 1.37; O 0.62 2.50 2.00; O -2.26 2.23 -1.05; O 2.23 2.05 -1.57; Si 3.18 0.89 -0.88; Y -2.08 -1.87 -2.03; Si -1.78 1.65 -2.48; O 2.33 -1.85 2.06; Y 1.34 -3.30 0.73; Si 1.17 2.11 -2.85; O -2.76 0.29 -2.62"}}, "barrier_to_diffusion_eV": {"r²SCAN+rVV10": 3.13, "rev-vdW-DF2": 3.1, "PBE0-D3(BJ)": 3.12, "r²SCAN": 3.13}, "the_step_across_that_top_in_r²SCAN+rVV10": {"gas's_move_Å": 3.5, "film's_largest_move_Å": 1.4, "top_above_the_minima_on_its_two_sides,_at_the_relaxations'_settings_eV": [0.88, 1.29]}}, "cell 5": {"search": "The potential tried 72 windows and relaxed 67 hops among 47 sites, in 38,323 force calls. The path repeats after 11.2 Å. DFT was run at 2 of its 7 tops, and at 0 of rival paths.", "highest_top": {"energy_above_the_free_gas_eV": {"r²SCAN+rVV10": 3.79, "rev-vdW-DF2": 3.89, "PBE0-D3(BJ)": 3.72, "r²SCAN": 4.15}, "r²SCAN+rVV10": {"it_is": "a converged saddle", "zero-point_energy_above_the_free_gas's_eV": 0.02, "gas's_wavenumbers_per_cm": [150, 220], "nearest_contacts_Å": "Kr···O 2.53, Kr···O 2.57, Kr···O 2.86, Kr···Y 2.86, Kr···O 2.94, Kr···O 2.99", "gas's_Bader_charge": 0.0, "from_its_centre_to_the_untouched_film's_nearest_atom_Å": 1.69, "film's_largest_move_Å": "O 1.00", "film's_strain_energy_eV": 2.24, "film's_bonds_changed": {"broken": {"Y–O": 3}, "made": {"Y–O": 4}}, "film's_atoms_within_4_Å_of_that_centre": "O -2.27 -0.69 0.89; O 2.36 0.93 0.44; O 1.91 0.09 -2.12; Y -0.48 0.12 -2.81; O -1.05 1.40 2.36; O 1.50 -2.58 -0.13; O 0.10 -1.91 -2.33; O -2.32 -0.45 -1.90; Si -2.39 0.55 1.90; Si -2.87 -1.12 -0.57; Si 2.72 1.12 -1.14; Y 1.31 1.66 2.40; O -0.37 2.31 -2.47; Y 3.28 -1.07 0.64; Si 0.75 -3.15 -1.55; O -3.24 1.70 1.15; O -2.81 -2.74 -0.30; Si 1.50 -3.39 1.32; O -0.03 -3.48 1.85"}}, "barrier_to_diffusion_eV": {"r²SCAN+rVV10": 3.05, "rev-vdW-DF2": 3.01, "PBE0-D3(BJ)": 2.99, "r²SCAN": 3.05}, "the_step_across_that_top_in_r²SCAN+rVV10": {"gas's_move_Å": 3.9, "film's_largest_move_Å": 0.7, "smallest_ring_found_that_the_gas_passes_through": "Y₂Si₃O₅", "top_above_the_minima_on_its_two_sides,_at_the_relaxations'_settings_eV": [2.59, 1.49]}}}, "notes_on_the_results": {"doubts": ["The search in cell 1 stopped at its limit, so a lower path is more likely to have been missed there.", "In cell 2, r²SCAN+rVV10 failed at 1 of the proposed tops, which the path then had to avoid, so it may be too high.", "The search in cell 2 stopped at its limit, so a lower path is more likely to have been missed there.", "At cell 3's highest top, the film has settled 0.03 eV below its first form, even with the gas taken out, so that energy counts from the settled film.", "The search in cell 3 stopped at its limit, so a lower path is more likely to have been missed there.", "The search in cell 4 stopped at its limit, so a lower path is more likely to have been missed there."]}, "run_times": ["r²SCAN+rVV10 relaxation and vibrations of the free gas, in VASP (1 atoms): 47 s on 16 vCPUs (AMD EPYC).", "single points in r²SCAN+rVV10, then rev-vdW-DF2, then r²SCAN, then PBE0-D3(BJ), in VASP, 17 runs (1 to 111 atoms): 177 to 4,415 s each on 16 vCPUs (AMD EPYC, Intel Xeon).", "r²SCAN+rVV10 relaxation of the film alone, in VASP, 13 runs (110 atoms): 250 to 3,601 s each on 16 vCPUs (AMD EPYC, Intel Xeon).", "the search for sites and paths with the learned potential PET-MAD-S 1.6, 5 runs (111 atoms): 4,749 to 11,513 s each on 16 vCPUs (AMD EPYC).", "r²SCAN+rVV10 relaxation of the gas at a site, in VASP, 10 runs (111 atoms): 279 to 1,459 s each on 16 vCPUs (AMD EPYC, Intel Xeon).", "r²SCAN+rVV10 search for the saddle at a top, in VASP, 49 runs (111 atoms): 449 to 6,365 s each on 16 vCPUs (AMD EPYC, Intel Xeon).", "r²SCAN+rVV10 relaxations from both sides of the highest top, in VASP, 5 runs (111 atoms): 1,865 to 3,486 s each on 16 vCPUs (AMD EPYC, Intel Xeon).", "single points in r²SCAN+rVV10, in VASP, 10 runs (110 atoms): 263 to 407 s each on 16 vCPUs (AMD EPYC, Intel Xeon).", "r²SCAN+rVV10 vibrations of the gas in the held film, in VASP, 10 runs (111 atoms): 449 to 854 s each on 16 vCPUs (AMD EPYC, Intel Xeon)."]}